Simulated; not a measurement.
{"material": "Pt₂Te₃ on 6H-SiC(0001)", "family": "contacts to silicon carbide", "design": {"semiconductor": "6H-SiC", "face": "(0001)", "contact": "Pt2Te3"}, "name": "Pt₂Te₃ on 6H-SiC(0001)", "semiconductor": "6H-SiC", "semiconductor_face": "(0001)", "contact": "Pt2Te3", "contact_structure": "relaxed from COD 8104023", "contact_space_group": "R-3m", "spin": "none, so any magnetic order is left out", "terminating_element": null, "segregated_element": null, "method": "Periodic cells of alternating semiconductor and contact, each with two interfaces and its own orientation of the contact, which takes the strain. The learned potential PET-MAD chose each cell's endings and arrangement. Our DFT code then relaxed all but the semiconductor's middle in r²SCAN (PAW, 480 eV). A barrier joins r²SCAN's Fermi level to the bulk's HSE06 band edges through the electrostatic potential in that middle, with spin–orbit coupling in the valence edge. It is the named face's, and the interface energy is the mean of that face's and the opposite one's. The interface energy is against the bulk semiconductor and the strained contact, whose strain energy is the learned potential's, at the chemical potentials given, which are in the middle of any range that is left free, and against the pure element for any added atoms. That with no reservoir has each cell at the potentials that favour it least, of those that the two crystals allow. A relaxation has settled once its forces are under 0.12 eV/Å and the next step promises under 0.03 eV, or once they are under 0.35 eV/Å and two steps have gained under 0.03 eV.", "check_against_measurements": {"summary": "This method failed its comparison with measurements on such contacts. Against 8 published barriers of cleanly laid or reacted contacts on bare 6H-SiC, it was 0.39 eV off (root mean square), and 0.18 eV too high on average. Seven more, on oxygen-covered 3C-SiC, were 0.71 eV too low. Over all 15, the difference between two contacts was 0.51 eV off, which is worse than the 0.41 eV of predicting none, and had the right sign in only 12 of 23 pairs that differ by 0.2 eV or more. Most compounds, and interface energies, are unchecked. The calculated gaps are 0.11 to 0.14 eV under the measured ones in Hara's thesis (Kyoto University). So these values are this method's, and aren't known to be a real contact's.", "properties": {}}, "notes": ["with one cell, the barrier is that of the arrangement found, and another search could give a different one", "on this polar face the barrier is rough, as the potential's slope in the semiconductor's middle is followed in a straight line to the face", "every interface is clean and at 0 K; the search lets the outer 3 to 4 Å of each crystal mix, which for a reactive metal can take up most or all of the contact, as that may be only 11 Å thick", "the search is short and can miss the lowest arrangement, and the barriers have no image lowering or band bending", "the k-mesh is shifted to leave out the zone's centre, so states at a band's very edge aren't sampled; a negative barrier means that the Fermi level lies in the band, and its size is rough", "VASP supplied the band edges' small steps from the k-mesh to the true extrema, and the spin–orbit shift", "the search could add or remove outer atoms, so the element that meets the contact needn't be the one that usually ends this face"], "electron_barrier_eV": 0.67, "hole_barrier_eV": 2.24, "hse06_band_gap_eV": 2.91, "interface_energy_J_per_m2": 0.72, "interface_energy_with_no_reservoir_J_per_m2": 1.14, "values_are": "means over the cells", "cells_without_a_result": 0, "barrier_standard_error_eV": 0.27, "barrier_standard_error_is": "from the 0.27 eV by which such a contact's cells usually scatter", "chemical_potentials_against_the_elements_eV": {"Si": -0.36, "C": -0.36, "Pt": -0.53, "Te": -0.35}, "cells": [{"contact_face": "(0001)", "contact_strains_percent": [1.2, 1.2], "area_angstrom2": 57.4, "formula": "C63Pt15Si70Te24", "electron_barrier_eV": 0.67, "hole_barrier_eV": 2.24, "interface_energy_J_per_m2": 0.72, "rough_electron_barrier_at_the_opposite_face_eV": 1.4, "k_mesh": [4, 4, 1], "largest_force_eV_per_angstrom": 0.116, "relaxation_settled": true, "thickest_mixed_layer_angstrom": 0.0, "contact_atoms": 39, "contact_atoms_over_3.6_angstrom_from_the_semiconductors": 24, "structure_from_the_learned_potential": {"lattice_angstrom": [[-1.538, 7.993, 0.0], [-6.153, -5.329, 0.0], [-1.816, 1.424, 42.043]], "species": ["Te", "Te", "Te", "Te", "Pt", "Pt", "Pt", "Pt", "Si", "Si", "Si", "Si", "Si", "Si", "Si", "C", "C", "C", "C", "C", "C", "C", "Si", "Si", "Si", "Si", "Si", "Si", "Si", "C", "C", "C", "C", "C", "C", "C", "Si", "Si", "Si", "Si", "Si", "Si", "Si", "C", "C", "C", "C", "C", "C", "C", "Si", "Si", "Si", "Si", "Si", "Si", "Si", "C", "C", "C", "C", "C", "C", "C", "Si", "Si", "Si", "Si", "Si", "Si", "Si", "C", "C", "C", "C", "C", "C", "C", "Si", "Si", "Si", "Si", "Si", "Si", "Si", "C", "C", "C", "C", "C", "C", "C", "Si", "Si", "Si", "Si", "Si", "Si", "Si", "C", "C", "C", "C", "C", "C", "C", "Si", "Si", "Si", "Si", "Si", "Si", "Si", "C", "C", "C", "C", "C", "C", "C", "Si", "Si", "Si", "Si", "Si", "Si", "Si", "C", "C", "C", "C", "C", "C", "C", "Si", "Si", "Si", "Si", "Si", "Si", "Si", "Pt", "Pt", "Pt", "Te", "Te", "Te", "Te", "Te", "Te", "Te", "Te", "Pt", "Pt", "Pt", "Pt", "Te", "Te", "Te", "Te", "Te", "Te", "Te", "Te", "Pt", "Pt", "Pt", "Pt", "Te", "Te", "Te", "Te"], "cartesian_positions_angstrom": [[-4.88, -0.157, -15.245], [-5.124, 3.849, -15.241], [-2.314, 6.966, -15.243], [-1.547, 2.669, -15.022], [-6.156, 1.775, -13.703], [-2.676, 0.257, -13.689], [-3.058, 4.852, -13.688], [-5.038, -2.443, -13.685], [-3.078, -1.776, -12.494], [-5.164, -4.397, -12.331], [-1.306, 5.717, -12.332], [-4.303, 1.338, -12.332], [-2.913, 3.223, -12.091], [-1.337, 1.193, -12.093], [-6.524, -1.76, -12.088], [-3.078, -1.777, -10.548], [-6.189, 3.567, -10.461], [-1.535, 6.178, -10.461], [-4.585, 0.909, -10.461], [-1.549, 0.898, -10.269], [-3.062, 3.556, -10.268], [-6.158, -1.791, -10.266], [-6.154, 1.774, -9.841], [-4.638, 4.45, -9.832], [-1.538, -0.913, -9.832], [-4.596, -0.876, -9.83], [-3.085, 1.772, -9.677], [-6.148, -3.559, -9.676], [-1.539, 4.449, -9.676], [-6.155, 1.775, -7.923], [-4.633, 4.453, -7.912], [-1.542, -0.91, -7.912], [-4.597, -0.88, -7.911], [-3.086, 1.775, -7.818], [-6.15, -3.56, -7.817], [-1.537, 4.448, -7.817], [-4.633, 2.675, -7.248], [-1.542, 7.973, -7.247], [-6.137, 0.007, -7.247], [-3.091, 5.327, -7.238], [-4.612, -2.654, -7.238], [-3.07, -0.01, -7.238], [-1.54, 2.664, -7.203], [-4.615, -2.658, -5.345], [-6.145, 0.004, -5.351], [-3.074, -0.005, -5.346], [-4.625, 2.671, -5.351], [-0.003, -0.011, -5.35], [-1.54, 2.664, -5.326], [-3.085, 5.327, -5.345], [-6.152, -3.557, -4.72], [-1.537, 4.445, -4.72], [-4.612, -0.887, -4.716], [-6.154, 1.776, -4.718], [-1.54, -0.892, -4.716], [-3.082, 1.776, -4.72], [-4.62, 4.443, -4.716], [-6.153, -3.553, -2.831], [-1.538, 4.441, -2.831], [-4.615, -0.888, -2.831], [-6.153, 1.776, -2.831], [-1.538, -0.888, -2.831], [-3.077, 1.776, -2.831], [-4.615, 4.441, -2.831], [-1.538, 0.888, -2.204], [-3.077, 3.553, -2.204], [-6.153, -1.776, -2.204], [-1.538, 6.217, -2.204], [-3.077, -1.776, -2.204], [-4.615, 0.888, -2.204], [-6.153, 3.553, -2.204], [-1.538, 0.888, -0.317], [-3.077, 3.553, -0.317], [-6.153, -1.776, -0.317], [-1.538, 6.217, -0.317], [-3.077, -1.776, -0.317], [-4.615, 0.888, -0.317], [-6.153, 3.553, -0.317], [-4.615, -2.664, 0.314], [-6.153, 0.0, 0.314], [-3.077, 0.0, 0.314], [-4.615, 2.664, 0.314], [0.0, 0.0, 0.314], [-1.538, 2.664, 0.314], [-3.077, 5.329, 0.314], [-4.615, -2.664, 2.206], [-6.153, 0.0, 2.206], [-3.077, 0.0, 2.206], [-4.615, 2.664, 2.206], [0.0, 0.0, 2.206], [-1.538, 2.664, 2.206], [-3.077, 5.329, 2.206], [-1.538, 0.888, 2.831], [-3.077, 3.553, 2.831], [-6.153, -1.776, 2.831], [-1.538, 6.217, 2.831], [-3.077, -1.776, 2.831], [-4.615, 0.888, 2.831], [-6.153, 3.553, 2.831], [-1.538, 0.887, 4.726], [-3.078, 3.553, 4.722], [-6.153, -1.777, 4.725], [-1.538, 6.219, 4.724], [-3.075, -1.776, 4.729], [-4.618, 0.89, 4.725], [-6.153, 3.552, 4.722], [-6.152, -3.555, 5.344], [-1.54, 4.443, 5.339], [-4.615, -0.887, 5.343], [-6.157, 1.779, 5.348], [-1.535, -0.888, 5.351], [-3.079, 1.776, 5.341], [-4.616, 4.438, 5.344], [-1.544, 4.445, 7.233], [-6.151, -3.552, 7.24], [-3.076, 1.778, 7.239], [-4.615, -0.883, 7.243], [-4.619, 4.433, 7.245], [-6.16, 1.78, 7.249], [-1.53, -0.888, 7.261], [-1.532, 2.671, 7.844], [-3.07, 0.004, 7.85], [-4.617, -2.663, 7.853], [-6.163, 0.004, 7.854], [-3.085, 5.32, 7.861], [-4.621, 2.653, 7.863], [-7.684, 2.678, 7.893], [-1.53, 2.682, 9.731], [-6.168, -0.003, 9.754], [-4.613, -2.652, 9.761], [-3.061, 0.012, 9.776], [-4.624, 2.631, 9.786], [-3.109, 5.312, 9.786], [-6.142, -5.299, 9.828], [-4.612, -0.868, 10.32], [-3.043, 1.796, 10.331], [-1.53, -0.892, 10.36], [-4.662, 4.403, 10.371], [-1.548, 4.44, 10.398], [-6.159, -3.49, 10.462], [-6.166, 1.745, 10.478], [-1.675, 4.506, 12.691], [-6.13, -2.904, 12.753], [-6.291, 1.454, 12.82], [-4.666, -0.658, 12.865], [-2.59, 2.035, 12.874], [-5.349, 3.917, 12.885], [-2.835, 6.822, 12.899], [-3.319, 4.107, 15.862], [-6.418, 1.408, 15.781], [-2.624, 0.09, 15.919], [-5.754, -2.615, 15.787], [-0.31, 0.516, 17.19], [-3.372, -2.137, 17.187], [-1.058, 4.522, 17.212], [-4.124, 1.871, 17.214], [-2.602, 6.295, 18.566], [-5.689, 3.643, 18.564], [-1.824, 2.305, 18.578], [-4.897, -0.363, 18.577], [-3.359, 4.078, 21.39], [-6.436, 1.429, 21.392], [-2.581, 0.072, 21.392], [-5.689, -2.572, 21.394], [-4.122, 1.857, 22.736], [-1.058, 4.539, 22.741], [-3.372, -2.141, 22.734], [-0.286, 0.532, 22.748], [-2.614, 6.302, 24.116], [-5.657, 3.625, 24.113], [-1.819, 2.323, 24.116], [-4.899, -0.358, 24.116]]}, "structure_relaxed_in_r2scan": {"lattice_angstrom": [[-1.538, 7.993, 0.0], [-6.153, -5.329, 0.0], [-1.793, 1.44, 41.968]], "species": ["Te", "Te", "Te", "Te", "Pt", "Pt", "Pt", "Pt", "Si", "Si", "Si", "Si", "Si", "Si", "Si", "C", "C", "C", "C", "C", "C", "C", "Si", "Si", "Si", "Si", "Si", "Si", "Si", "C", "C", "C", "C", "C", "C", "C", "Si", "Si", "Si", "Si", "Si", "Si", "Si", "C", "C", "C", "C", "C", "C", "C", "Si", "Si", "Si", "Si", "Si", "Si", "Si", "C", "C", "C", "C", "C", "C", "C", "Si", "Si", "Si", "Si", "Si", "Si", "Si", "C", "C", "C", "C", "C", "C", "C", "Si", "Si", "Si", "Si", "Si", "Si", "Si", "C", "C", "C", "C", "C", "C", "C", "Si", "Si", "Si", "Si", "Si", "Si", "Si", "C", "C", "C", "C", "C", "C", "C", "Si", "Si", "Si", "Si", "Si", "Si", "Si", "C", "C", "C", "C", "C", "C", "C", "Si", "Si", "Si", "Si", "Si", "Si", "Si", "C", "C", "C", "C", "C", "C", "C", "Si", "Si", "Si", "Si", "Si", "Si", "Si", "Pt", "Pt", "Pt", "Te", "Te", "Te", "Te", "Te", "Te", "Te", "Te", "Pt", "Pt", "Pt", "Pt", "Te", "Te", "Te", "Te", "Te", "Te", "Te", "Te", "Pt", "Pt", "Pt", "Pt", "Te", "Te", "Te", "Te"], "cartesian_positions_angstrom": [[-4.874, -0.16, -15.271], [-5.115, 3.849, -15.252], [-2.321, 6.955, -15.266], [-1.585, 2.666, -15.04], [-6.158, 1.773, -13.708], [-2.713, 0.217, -13.672], [-3.092, 4.898, -13.67], [-4.975, -2.446, -13.673], [-3.074, -1.768, -12.443], [-5.166, -4.394, -12.329], [-1.31, 5.715, -12.328], [-4.304, 1.35, -12.327], [-2.929, 3.241, -12.097], [-1.344, 1.167, -12.101], [-6.493, -1.75, -12.104], [-3.076, -1.776, -10.516], [-6.192, 3.564, -10.455], [-1.53, 6.178, -10.454], [-4.584, 0.916, -10.454], [-1.549, 0.904, -10.272], [-3.054, 3.556, -10.269], [-6.161, -1.794, -10.273], [-6.153, 1.776, -9.841], [-4.634, 4.446, -9.829], [-1.533, -0.908, -9.827], [-4.6, -0.874, -9.828], [-3.084, 1.774, -9.68], [-6.147, -3.56, -9.681], [-1.533, 4.45, -9.68], [-6.154, 1.776, -7.917], [-4.63, 4.449, -7.905], [-1.539, -0.906, -7.904], [-4.599, -0.88, -7.905], [-3.084, 1.776, -7.818], [-6.148, -3.559, -7.818], [-1.534, 4.448, -7.817], [-4.63, 2.674, -7.253], [-1.539, 7.976, -7.252], [-6.137, 0.008, -7.252], [-3.088, 5.328, -7.244], [-4.609, -2.654, -7.245], [-3.07, -0.01, -7.244], [-1.538, 2.664, -7.213], [-4.613, -2.659, -5.344], [-6.143, 0.004, -5.349], [-3.073, -0.005, -5.344], [-4.623, 2.671, -5.349], [-0.001, -0.011, -5.349], [-1.538, 2.664, -5.327], [-3.082, 5.328, -5.344], [-6.151, -3.557, -4.726], [-1.536, 4.445, -4.726], [-4.611, -0.887, -4.722], [-6.153, 1.776, -4.724], [-1.539, -0.892, -4.722], [-3.081, 1.776, -4.726], [-4.618, 4.443, -4.722], [-6.153, -3.553, -2.831], [-1.538, 4.441, -2.831], [-4.615, -0.888, -2.831], [-6.153, 1.776, -2.831], [-1.538, -0.888, -2.831], [-3.077, 1.776, -2.831], [-4.615, 4.441, -2.831], [-1.538, 0.888, -2.204], [-3.077, 3.553, -2.204], [-6.153, -1.776, -2.204], [-1.538, 6.217, -2.204], [-3.077, -1.776, -2.204], [-4.615, 0.888, -2.204], [-6.153, 3.553, -2.204], [-1.538, 0.888, -0.317], [-3.077, 3.553, -0.317], [-6.153, -1.776, -0.317], [-1.538, 6.217, -0.317], [-3.077, -1.776, -0.317], [-4.615, 0.888, -0.317], [-6.153, 3.553, -0.317], [-4.615, -2.664, 0.314], [-6.153, 0.0, 0.314], [-3.077, 0.0, 0.314], [-4.615, 2.664, 0.314], [0.0, 0.0, 0.314], [-1.538, 2.664, 0.314], [-3.077, 5.329, 0.314], [-4.615, -2.664, 2.206], [-6.153, 0.0, 2.206], [-3.077, 0.0, 2.206], [-4.615, 2.664, 2.206], [0.0, 0.0, 2.206], [-1.538, 2.664, 2.206], [-3.077, 5.329, 2.206], [-1.538, 0.888, 2.831], [-3.077, 3.553, 2.831], [-6.153, -1.776, 2.831], [-1.538, 6.217, 2.831], [-3.077, -1.776, 2.831], [-4.615, 0.888, 2.831], [-6.153, 3.553, 2.831], [-1.54, 0.887, 4.723], [-3.078, 3.552, 4.72], [-6.154, -1.777, 4.723], [-1.54, 6.219, 4.721], [-3.075, -1.776, 4.726], [-4.618, 0.889, 4.721], [-6.154, 3.552, 4.72], [-6.154, -3.555, 5.346], [-1.541, 4.443, 5.344], [-4.615, -0.886, 5.345], [-6.157, 1.778, 5.35], [-1.536, -0.887, 5.354], [-3.079, 1.776, 5.344], [-4.616, 4.438, 5.346], [-1.546, 4.445, 7.229], [-6.153, -3.553, 7.234], [-3.078, 1.776, 7.232], [-4.616, -0.882, 7.235], [-4.621, 4.433, 7.238], [-6.16, 1.778, 7.244], [-1.532, -0.888, 7.256], [-1.535, 2.67, 7.853], [-3.072, 0.004, 7.861], [-4.619, -2.66, 7.859], [-6.164, 0.001, 7.867], [-3.087, 5.32, 7.873], [-4.621, 2.651, 7.871], [-7.684, 2.677, 7.902], [-1.537, 2.682, 9.726], [-6.174, -0.011, 9.754], [-4.621, -2.651, 9.748], [-3.066, 0.011, 9.775], [-4.628, 2.633, 9.778], [-3.108, 5.314, 9.785], [-6.142, -5.303, 9.822], [-4.622, -0.873, 10.338], [-3.048, 1.798, 10.34], [-1.527, -0.894, 10.368], [-4.669, 4.405, 10.366], [-1.557, 4.435, 10.427], [-6.163, -3.49, 10.468], [-6.169, 1.735, 10.485], [-1.721, 4.488, 12.723], [-6.17, -2.889, 12.743], [-6.263, 1.432, 12.823], [-4.647, -0.678, 12.883], [-2.636, 2.031, 12.877], [-5.41, 3.914, 12.866], [-2.787, 6.833, 12.902], [-3.278, 4.123, 15.849], [-6.394, 1.44, 15.796], [-2.597, 0.104, 15.934], [-5.737, -2.606, 15.805], [-0.294, 0.534, 17.222], [-3.349, -2.128, 17.194], [-1.031, 4.541, 17.217], [-4.093, 1.892, 17.225], [-2.58, 6.302, 18.568], [-5.665, 3.655, 18.564], [-1.803, 2.334, 18.577], [-4.875, -0.349, 18.565], [-3.365, 4.076, 21.401], [-6.434, 1.406, 21.387], [-2.581, 0.071, 21.393], [-5.688, -2.586, 21.398], [-4.125, 1.84, 22.735], [-1.059, 4.526, 22.738], [-3.373, -2.148, 22.73], [-0.283, 0.512, 22.735], [-2.614, 6.289, 24.11], [-5.664, 3.61, 24.099], [-1.821, 2.296, 24.091], [-4.903, -0.376, 24.095]]}}], "notes_on_the_results": {"notes": ["the search could add or remove atoms at the chemical potentials given, as if from a reservoir, and the interface energy includes what that gained; had the two crystals been their only source, with pure elements left over, the same cells would give 1.14 J/m², or less if those elements reacted in turn"]}, "run_times": ["structure search with the learned potential PET-MAD (172 atoms): 744 s on 16 vCPUs (AMD EPYC).", "r²SCAN relaxation in our DFT code (172 atoms): 154 s on 16 vCPUs (Intel Xeon).", "r²SCAN single point in our DFT code (172 atoms): 646 s on 16 vCPUs (Intel Xeon)."]}